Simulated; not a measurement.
{"material": "amorphous SiO₂/largely crystalline HfO₂ with an oxide layer of 75% Mg and 25% V", "family": "dipole layers between amorphous silica and largely crystalline hafnia", "design": {"dopant": "V", "codopant": "Mg", "share": 75}, "added_cations_1e14_per_cm2": {"Mg": 5.44, "V": 1.81}, "method": "Learned potentials made this structure. NEP89 quenched the two films, and PET-MAD relaxed them, and then, with every mass set to 25 u, melted the middle of the stack at 5000 K, held it at 3200 K for 4.5 ps, cooled it to 1400 K in 9 ps and then to 100 K, and relaxed it. r²SCAN at 500 eV (PAW, Γ point, dipole correction) then relaxed it for up to 12 steps, towards 0.12 eV/Å. Atoms tagged 0 stayed where the potentials put them, and those tagged 2 moved as one body. The undoped stacks' and crystalline oxides' values were calculated beforehand in the DFT code, with the same PAW files. A threshold shift is the vacuum step of a blank, which is the same stack with a layer of HfO₂, less this stack's.", "check_against_measurements": "This method missed its check: for six elements, differences between mean shifts were 0.32 V off, where 0.25 was allowed and predicting no change gives 0.44. That supports a large change's direction, and not its size. The other quantities are unchecked. No measured shift was compared for V.", "limits": "There is no silicon channel, gate metal or fixed charge, and the layer was put at the interface by hand. The potentials have no explicit long-range electrostatics. PET-MAD's energies favour large dipoles more than r²SCAN's do, so it probably exaggerates differences between layers. The slab's free faces can set its gap. The melt's height is fixed by an assumed volume for each oxide, which the added thickness mostly repeats.", "note": "This is one small glass. Its step scatters from glass to glass by 0.6 to 1.2 V, depending on the layer, so only the mean of many is a prediction. A state's shares are as the DFT code divides it among the atoms, and another division would give other shares.", "zero_of_the_shifts": "The blank only adds HfO₂ to HfO₂, which should shift nothing, yet its vacuum step lies 0.26 ± 0.05 V from that of the stack with no layer, for an unknown cause. So the zero of these shifts is unsure by about that much, and those from the blank were mostly more negative than the measured ones.", "threshold_shift_of_all_cells_V": {"mean": -0.298, "standard_error": 0.081, "cells": 127, "mean_from_the_stack_with_no_layer": -0.029}, "r2SCAN": {"vacuum_step_hafnia_less_silica_eV": -0.012, "slab_gap_eV": 2.023, "highest_filled_state_shares": {"O": 0.96, "Si": 0.0, "Hf": 0.04, "V": 0.0, "Mg": 0.0}, "lowest_empty_state_shares": {"O": 0.27, "Si": 0.0, "Hf": 0.03, "V": 0.69, "Mg": 0.01}, "threshold_shift_V": -0.904, "largest_force_left_eV_per_angstrom": 0.061, "dopants": {"Mg": {"effective_coordination_number": 4.57, "oxygen_bond_angstrom": 2.05, "share_of_its_oxygens_on_Si": 0.37, "share_of_its_oxygens_on_Hf": 0.74}, "V": {"effective_coordination_number": 3.84, "oxygen_bond_angstrom": 1.715, "share_of_its_oxygens_on_Si": 0.12, "share_of_its_oxygens_on_Hf": 0.75}}, "Si_O_Si_bridges": 43, "oxygens_on_one_Si": 10, "O_O_bonds": 0}, "structure_from_the_learned_potentials": {"cell_angstrom": [10.5, 10.5, 29.0], "elements": "O O O O O O O O O O Si O O Si O Si O Si Si Si O O Si O Si Si O O O O O O O O O Si Si Si Si O O O O Si Si Si Si O O O O O O Si O Si Si Si O Si Si O O O Si O O O O O O O O O Hf O O Hf O O O O Hf Hf O Hf Hf O O O O O O O Hf Hf Hf O O O Hf O O O O Hf O O O O O Hf Hf O O O O Hf O O O Hf Hf O O Hf Hf O O O Hf O Hf O O Hf Hf O Hf O Hf O O O O O O O V Mg O O Mg Mg Mg V O O O O O Mg Mg", "tags": "1111110101100110011011001100011111101000000011001010110101000101010000002122121222221111211211111221122111122212122222112121221122222111112122111111111111111111111", "positions_angstrom": [[3.401, 6.842, 13.119], [5.903, 6.166, 13.113], [9.663, 10.112, 11.01], [1.526, 0.369, 9.857], [10.017, 4.441, 11.002], [8.29, 2.155, 15.211], [4.453, 9.65, 6.957], [1.171, 0.038, 12.695], [8.537, 1.467, 6.508], [8.976, 6.714, 11.18], [4.461, 5.893, 12.406], [7.376, 3.233, 5.195], [0.946, 4.693, 7.197], [3.083, 3.124, 12.493], [5.75, 0.21, 10.827], [6.876, 3.673, 9.118], [5.668, 2.308, 6.72], [5.259, 9.558, 11.849], [1.689, 1.906, 10.318], [7.638, 4.477, 6.236], [7.543, 4.699, 10.177], [6.975, 2.12, 9.596], [7.037, 1.801, 5.98], [3.736, 7.984, 9.016], [0.203, 3.544, 12.126], [10.493, 10.301, 9.654], [4.227, 7.091, 6.609], [0.634, 2.072, 6.788], [2.06, 8.692, 7.09], [10.48, 8.291, 12.726], [3.3, 2.189, 13.769], [4.423, 5.916, 10.784], [9.091, 10.355, 13.571], [0.459, 2.16, 11.35], [1.93, 6.297, 15.403], [10.15, 5.696, 7.221], [9.574, 6.922, 12.677], [1.544, 3.213, 7.526], [5.978, 0.838, 9.367], [6.539, 0.26, 5.603], [0.088, 8.867, 8.923], [5.784, 6.479, 8.586], [7.687, 3.846, 7.734], [4.573, 2.698, 7.846], [7.168, 5.974, 14.088], [4.88, 7.145, 9.808], [0.469, 8.68, 7.34], [9.09, 5.178, 6.095], [5.412, 8.204, 10.931], [5.279, 3.87, 8.761], [3.941, 9.958, 12.686], [10.352, 9.984, 6.565], [3.07, 2.322, 11.098], [10.204, 9.926, 12.517], [9.738, 0.863, 8.695], [8.852, 3.572, 14.7], [5.798, 6.813, 6.978], [9.01, 5.413, 10.207], [4.536, 1.378, 8.802], [9.944, 0.983, 7.095], [3.575, 8.362, 7.427], [2.389, 3.554, 15.988], [6.461, 5.6, 6.149], [9.956, 3.262, 13.529], [6.073, 9.755, 6.82], [1.705, 4.007, 12.631], [9.519, 5.755, 8.714], [6.605, 8.215, 6.668], [3.15, 3.108, 7.185], [6.627, 10.364, 8.236], [1.504, 2.949, 9.114], [10.481, 7.232, 6.823], [4.617, 1.282, 21.988], [0.775, 0.512, 15.319], [1.115, 8.003, 23.377], [1.112, 9.257, 21.794], [8.444, 6.334, 17.921], [6.364, 5.419, 22.277], [3.173, 0.839, 16.153], [1.117, 6.532, 21.989], [6.363, 4.044, 23.747], [8.111, 9.259, 21.794], [9.864, 5.42, 22.277], [4.616, 2.752, 23.379], [7.523, 9.32, 15.695], [1.103, 1.487, 19.613], [9.382, 9.95, 18.572], [7.614, 8.912, 18.744], [8.114, 6.534, 21.987], [0.82, 5.27, 17.848], [4.407, 5.666, 15.823], [1.118, 4.006, 21.797], [6.489, 6.24, 20.183], [2.345, 8.851, 14.83], [2.55, 0.192, 14.07], [2.456, 6.049, 17.312], [6.826, 2.017, 16.82], [2.866, 1.604, 23.805], [2.864, 4.045, 23.755], [2.518, 0.028, 20.212], [9.569, 4.514, 18.214], [9.86, 1.605, 23.804], [2.866, 6.855, 23.805], [7.309, 3.83, 17.568], [6.011, 0.899, 15.049], [5.864, 5.371, 17.201], [9.841, 9.047, 16.622], [6.364, 9.295, 23.752], [8.115, 1.287, 21.978], [4.615, 6.534, 21.985], [10.152, 8.261, 19.553], [9.862, 0.169, 22.278], [4.678, 7.035, 19.709], [6.363, 6.853, 23.804], [9.864, 6.855, 23.803], [4.621, 9.258, 21.792], [4.612, 4.007, 21.796], [2.864, 0.169, 22.277], [2.746, 7.072, 20.221], [4.496, 8.938, 19.136], [1.114, 1.282, 21.994], [5.808, 9.294, 17.808], [4.616, 8.003, 23.377], [9.535, 5.456, 20.057], [2.865, 9.296, 23.746], [8.114, 2.753, 23.373], [1.706, 8.708, 19.704], [5.829, 0.772, 17.92], [8.115, 4.011, 21.791], [6.369, 1.602, 23.802], [8.114, 8.004, 23.378], [9.863, 4.047, 23.748], [6.367, 0.167, 22.276], [4.984, 8.951, 15.726], [4.951, 3.085, 16.509], [9.376, 0.263, 15.493], [8.373, 7.066, 19.778], [9.656, 4.352, 15.863], [1.114, 2.755, 23.381], [8.503, 0.846, 17.339], [2.865, 5.417, 22.282], [9.86, 9.296, 23.749], [0.925, 10.41, 18.272], [10.351, 2.808, 18.816], [2.176, 7.974, 17.746], [6.35, 9.319, 13.074], [0.14, 5.921, 13.324], [4.151, 5.464, 18.456], [6.172, 9.774, 14.754], [1.423, 9.433, 16.569], [4.221, 4.284, 12.817], [2.692, 2.309, 18.448], [3.8, 7.434, 15.007], [0.867, 4.738, 14.906], [4.081, 3.944, 14.887], [3.272, 2.348, 16.883], [5.813, 7.23, 17.815], [9.902, 0.48, 20.197], [8.315, 7.058, 13.691], [6.978, 6.304, 15.643], [7.657, 4.423, 13.979], [8.385, 7.597, 16.43], [1.559, 7.348, 13.722]]}, "structure_after_r2SCAN": {"cell_angstrom": [10.5, 10.5, 29.0], "elements": "O O O O O O O O O O Si O O Si O Si O Si Si Si O O Si O Si Si O O O O O O O O O Si Si Si Si O O O O Si Si Si Si O O O O O O Si O Si Si Si O Si Si O O O Si O O O O O O O O O Hf O O Hf O O O O Hf Hf O Hf Hf O O O O O O O Hf Hf Hf O O O Hf O O O O Hf O O O O O Hf Hf O O O O Hf O O O Hf Hf O O Hf Hf O O O Hf O Hf O O Hf Hf O Hf O Hf O O O O O O O V Mg O O Mg Mg Mg V O O O O O Mg Mg", "tags": "1111110101100110011011001100011111101000000011001010110101000101010000002122121222221111211211111221122111122212122222112121221122222111112122111111111111111111111", "positions_angstrom": [[3.453, 6.771, 13.102], [5.954, 6.076, 13.029], [9.717, 10.075, 11.008], [1.551, 0.362, 9.795], [10.073, 4.397, 10.946], [8.301, 2.002, 15.173], [4.453, 9.65, 6.957], [1.25, -0.053, 12.667], [8.537, 1.467, 6.508], [8.997, 6.671, 11.183], [4.488, 5.813, 12.381], [7.376, 3.233, 5.195], [0.946, 4.693, 7.197], [3.095, 3.043, 12.506], [5.765, 0.189, 10.814], [6.876, 3.673, 9.118], [5.668, 2.308, 6.72], [5.335, 9.514, 11.844], [1.708, 1.885, 10.301], [7.638, 4.477, 6.236], [7.562, 4.679, 10.178], [6.975, 2.119, 9.586], [7.037, 1.801, 5.98], [3.736, 7.984, 9.016], [0.202, 3.49, 12.106], [10.511, 10.302, 9.647], [4.227, 7.091, 6.609], [0.634, 2.072, 6.788], [2.06, 8.692, 7.09], [10.506, 8.21, 12.73], [3.336, 2.105, 13.77], [4.417, 5.887, 10.756], [9.139, 10.286, 13.526], [0.476, 2.108, 11.323], [1.984, 6.115, 15.342], [10.15, 5.696, 7.221], [9.595, 6.846, 12.685], [1.544, 3.213, 7.526], [5.978, 0.838, 9.367], [6.539, 0.26, 5.603], [0.088, 8.867, 8.923], [5.784, 6.479, 8.586], [7.687, 3.846, 7.734], [4.573, 2.698, 7.846], [7.164, 5.847, 14.066], [4.875, 7.13, 9.806], [0.469, 8.68, 7.34], [9.09, 5.178, 6.095], [5.446, 8.176, 10.901], [5.279, 3.87, 8.761], [4.057, 9.894, 12.746], [10.352, 9.984, 6.565], [3.084, 2.288, 11.084], [10.274, 9.849, 12.505], [9.738, 0.863, 8.695], [8.812, 3.427, 14.642], [5.798, 6.813, 6.978], [9.035, 5.382, 10.209], [4.536, 1.378, 8.802], [9.944, 0.983, 7.095], [3.575, 8.362, 7.427], [2.422, 3.426, 16.052], [6.461, 5.6, 6.149], [9.877, 3.148, 13.436], [6.073, 9.755, 6.82], [1.697, 3.89, 12.688], [9.519, 5.755, 8.714], [6.605, 8.215, 6.668], [3.15, 3.108, 7.185], [6.627, 10.364, 8.236], [1.504, 2.949, 9.114], [10.481, 7.232, 6.823], [4.555, 0.805, 21.858], [0.795, 0.367, 15.285], [1.053, 7.526, 23.247], [1.05, 8.78, 21.664], [8.33, 6.086, 17.847], [6.301, 4.941, 22.147], [3.206, 0.716, 16.136], [1.055, 6.054, 21.86], [6.301, 3.567, 23.617], [8.049, 8.782, 21.664], [9.802, 4.943, 22.147], [4.554, 2.274, 23.249], [7.51, 9.185, 15.616], [1.052, 1.203, 19.551], [9.332, 9.684, 18.467], [7.571, 8.665, 18.642], [8.052, 6.057, 21.857], [0.792, 5.086, 17.744], [4.432, 5.494, 15.845], [1.056, 3.528, 21.667], [6.431, 5.936, 20.032], [2.364, 8.715, 14.783], [2.594, 0.074, 14.094], [2.489, 5.794, 17.269], [6.844, 1.824, 16.808], [2.804, 1.127, 23.675], [2.802, 3.568, 23.626], [2.446, -0.321, 20.098], [9.556, 4.255, 18.118], [9.798, 1.128, 23.674], [2.804, 6.378, 23.675], [7.37, 3.622, 17.534], [6.018, 0.782, 15.017], [5.911, 5.206, 17.257], [9.823, 8.832, 16.493], [6.302, 8.818, 23.623], [8.053, 0.81, 21.849], [4.552, 6.056, 21.856], [10.088, 7.964, 19.398], [9.8, -0.308, 22.148], [4.637, 6.875, 19.694], [6.301, 6.376, 23.674], [9.802, 6.378, 23.673], [4.558, 8.781, 21.662], [4.55, 3.529, 21.666], [2.802, -0.308, 22.147], [2.683, 6.807, 20.066], [4.479, 8.786, 19.101], [1.051, 0.805, 21.864], [5.751, 9.119, 17.749], [4.554, 7.526, 23.247], [9.488, 5.154, 19.95], [2.803, 8.819, 23.616], [8.052, 2.276, 23.243], [1.624, 8.408, 19.55], [5.855, 0.595, 17.916], [8.052, 3.534, 21.661], [6.307, 1.125, 23.672], [8.052, 7.526, 23.248], [9.801, 3.57, 23.619], [6.305, -0.311, 22.147], [4.977, 8.83, 15.663], [4.971, 2.926, 16.544], [9.396, 0.118, 15.45], [8.319, 6.783, 19.717], [9.638, 4.208, 15.786], [1.052, 2.278, 23.252], [8.51, 0.643, 17.285], [2.803, 4.94, 22.152], [9.797, 8.819, 23.62], [0.869, 10.171, 18.166], [10.362, 2.55, 18.688], [2.19, 7.745, 17.611], [6.472, 9.248, 13.005], [0.156, 5.811, 13.281], [4.16, 5.24, 18.444], [6.17, 9.66, 14.691], [1.378, 9.195, 16.484], [4.226, 4.212, 12.786], [2.702, 2.082, 18.477], [3.818, 7.273, 15.038], [0.87, 4.596, 14.914], [4.105, 3.795, 14.913], [3.305, 2.194, 16.925], [5.717, 7.081, 17.761], [9.839, 0.182, 20.094], [8.342, 6.919, 13.709], [6.932, 6.169, 15.61], [7.598, 4.279, 13.958], [8.35, 7.413, 16.379], [1.605, 7.201, 13.695]]}, "run_times": ["melt and quench of 2 cells with the learned potential PET-MAD, 64 runs (163 atoms): 3,228 to 6,364 s each on 4 vCPUs (AMD EPYC, Intel Xeon).", "r²SCAN relaxation, 128 runs (163 atoms): 107 to 753 s each on 16 vCPUs (AMD EPYC, Intel Xeon).", "HSE06 single point, 4 runs (163 atoms): 547 to 902 s each on 16 vCPUs (AMD EPYC, Intel Xeon)."]}